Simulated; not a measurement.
{"formula": "Ca2Ge", "space_group": "Fm-3m", "property": "point defect", "of": {"defect": "Y on Ca's site"}, "method": {"name": "r²SCAN supercell at one k-point, searched from several starting structures in PBEsol, corrected for its size, and set against HSE06's band edges", "program": "VASP 6.6.1, with our DFT code for the band edges and the permittivity, and pydefect 0.10.1 for the correction"}, "notes": ["Charges from +1 to −1 were calculated, in a supercell of 48 atoms whose images lie 12.4 Å apart. There, at one mean-value k-point, away from Γ, VASP relaxed ten defect structures with PBEsol, and then, with r²SCAN, the best at each charge that the defect held. A relaxation stops, often at its first step in the second functional, once it is predicted to gain under 4 meV more in the first or 8 meV in the second, and that gain is counted. One that runs out of steps may have up to 50 meV left. The size correction (after Kumagai and Oba) uses a static permittivity of 15.9.", "Only the nearest neighbours are listed, so longer bonds may be left out."], "caution": "Some of these results are doubtful; see the notes after them.", "values": {"host_band_gap_eV": 1.03, "stable_charges": [1, 0], "transition_levels": [{"charges": "+1/0", "above_valence_band_eV": 1.01, "below_conduction_band_eV": 0.02, "kind": "shallow donor"}], "formation_energy_with_fermi_level_at_valence_band_top_eV": {"+1": -0.78, "0": 0.23}, "formation_energy_with_fermi_level_in_mid_gap_eV": -0.26, "growth_for_these_energies": {"favours_the_defect": "most", "chemical_potentials_from_elements_at_0_K_eV": {"Y": -0.18, "Ca": 0.0}, "in_equilibrium_with": ["elemental Ca", "solid Y₅Ge₃ from the Materials Project"]}}, "structure": {"cell": {"a": 7.172}, "sites": [["Ca", "8c", 0.25, 0.25, 0.25], ["Ge", "4a", 0, 0, 0]], "relaxed_in": "r²SCAN", "starting_structure": "a calculated one from the Materials Project"}, "ground_state": {"method": "r²SCAN", "program": "our DFT code", "energy_above_hull_meV_per_atom": 0, "magnetic_order": "none"}, "notes_on_the_results": {"notes": ["Aligned by the mean electrostatic potential, HSE06's valence-band top lies 0.20 eV below r²SCAN's, and its conduction-band bottom 0.02 eV above r²SCAN's, whose gap is 0.81 eV with the supercell's settings. Unless it is said below, a deep level stays put while those edges move, so its depth changes by that edge's shift.", "The level (+1/0) is shallow: no deeper state of its electron was found by a search that began in PBEsol, and a hydrogen-like model with a calculated band mass of 0.45 free-electron masses binds it by roughly 0.024 eV.", "At a charge of +1, it has 4 Ge at 2.99 Å and 6 Ca at 3.63 Å, where Ca had 4 Ge at 3.11 Å and 6 Ca at 3.59 Å.", "At a charge of −1 the extra electrons spread widely from each of the search's usual starting structures that settled in PBEsol, whose conduction band lies too low. So four distorted starting structures were relaxed again at a k-point where that band lies 0.34 eV higher. None gave a settled structure with those electrons localised in the gap. A DX centre isn't ruled out.", "With the Fermi level less than 0.78 eV above the valence-band top its energy is below zero, so it would form until it had pushed the Fermi level back.", "The remaining notes are on the crystal's structure and ground state.", "At its size, the gap in r²SCAN is typically 20 to 40% too narrow, by our tests, and can be under half the real one."], "on_the_method": {"known_error": "Twenty donors' levels were 0.15 eV from measured ones on average, but the seven deeper than 0.1 eV were 0.4 off and the worst 1.4; formation energies were 0.5 eV off for Schottky and Frenkel pairs, nearly all in halides, and a like calculation of neutral oxygen vacancies was 0.8 eV off."}}, "run_times": {"this_property": ["Our DFT code, r²SCAN single point (3 atoms, 5×5×5 k-mesh): 4 s on 4 vCPUs (Intel Xeon).", "Our DFT code, HSE06 single point with band energies (3 atoms, 6×6×6 k-mesh, bands at 2 k-points): 12 s on 16 vCPUs (Intel Xeon).", "Our DFT code, r²SCAN single point with band energies (3 atoms, 6×6×6 k-mesh, bands at 4 k-points): 5 s on 4 vCPUs (Intel Xeon).", "Our DFT code, r²SCAN DFPT Γ-point phonons, permittivity and Born charges with their ground state (3 atoms, 6×6×6 k-mesh, further k-points of its own for the field's response): 25 s on 4 vCPUs (Intel Xeon).", "pydefect, finite-size charge corrections, 9 runs: 2 s each on 4 vCPUs, summing to 18 s.", "Its runs, timed or not, include those on the perfect crystal, and any on an element, but not those behind its hull of competing phases."]}}